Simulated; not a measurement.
{"formula": "SrTe", "space_group": "Fm-3m", "property": "the band gap in LAK, TASK, mTASK or HLE17, semilocal stand-ins for a hybrid", "method": {"name": "a meta-GGA made for gaps, starting from the crystal as relaxed in r²SCAN+rVV10", "program": "VASP 6.6.1", "settings": {"functional": "LAK"}, "run_in": "LAK", "in_general": "Each meta-GGA is self-consistent on the ground state's structure and magnetic order, without spin–orbit coupling. In our tests against measured gaps, mean errors for s–p semiconductors and wide-gap insulators were: TASK +0.1 and −0.5 eV, mTASK +0.4 and +0.5, LAK −0.2 and −2.4, HLE17 −0.3 and −1.7, and r²SCAN −0.6 and −2.5. All were low for oxides with empty d shells, and TASK averaged −0.7 in oxides and fluorides. VASP gives the levels, and our own scripts find the band edges. Any check in GPAW calls Libxc through a wrapper of our own for LAK and HLE17, and makes some of its PAW files afresh."}, "values": {"band_gap_in_LAK_in_eV": 2.22, "excess_of_the_least_direct_gap_over_the_band_gap_in_LAK_in_eV": 0.74}, "structure": {"cell": {"a": 6.666}, "sites": [["Sr", "4a", 0, 0, 0], ["Te", "4b", 0.5, 0.5, 0.5]], "relaxed_in": "r²SCAN+rVV10", "starting_structure": "a calculated one from the Materials Project"}, "notes_on_the_results": {"notes": ["Band gap in LAK, by VASP, on the structure that r²SCAN+rVV10 gave: 2.22 eV, indirect, from Γ to X. The least direct gap is 2.96 eV, at X.", "Band gap in r²SCAN+rVV10 itself, by our DFT code in the ground state: 2.08 eV, indirect, from Γ to X."]}, "run_times": {"this_calculation": ["VASP, LAK ground state and band-edge search (2 atoms, 5×5×5 k-mesh): 72 s on 16 vCPUs (AMD EPYC)."]}}